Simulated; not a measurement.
{"subject": "Segregation of Mo in place of Si to the metastable form of the coincidence interface of tetragonal MoSi2(110) with O-terminated α-quartz SiO2(0001)", "series": ["Guests in place of Si at the metastable form of the coincidence interface of tetragonal MoSi2(110) with O-terminated α-quartz SiO2(0001), in which the guest changes", "Mo in place of Si at the interfaces of MoSi2 (C11b), in which the other material or the faces that meet changes"], "method": "Plane-wave PAW r²SCAN, at a cutoff of 540 eV, with no spin–orbit coupling, zero-point energy or entropy. The periodic cell has 260 sites and one guest for every 1.59 nm² of the interface, 13.6 Å from its images. Its size is fixed, and its second interface, whose atoms are held, is 11.6 Å away across the MoSi2. The learned potential PET-MAD proposed forms at the interface from 94 starts. r²SCAN relaxed 8 of those forms, mostly the likeliest to be lowest. The perfect crystal, in a cell of 81 sites, was searched likewise. A guest beside a vacancy wasn't tried, and a large one may lie lower there. Nor was it tried on the sites of the SiO2 or inside that, where it may lie lower. Relaxations ran to 0.015 eV/Å, looser than the program's default, on 2 k-points with a Gaussian smearing of 0.25 eV. Each energy is a single point on 16 k-points, at a smearing of 0.15 eV, with a search for lower electronic states, extrapolated to no smearing. In those the program solves a few k-points and interpolates to the rest, which isn't its default, and the search's trials take a coarser mesh. The other cells' meshes are about as dense. The other methods are such single points on r²SCAN's lowest structures, scaled to their own volume of MoSi2: PBEsol (510 eV, lengths × 0.9978) and RPBE (510 eV, lengths × 1.0101). Neighbours are an element's atoms up to 1.25 times as far as its nearest. A segregation energy is a form's energy less that of the guest's lowest form in the perfect crystal, so a negative one means that the interface binds it. The perfect crystal's lowest form was also relaxed in r²SCAN in a cell of 432 sites. That changes its lowest energy by -0.07 eV in r²SCAN, -0.08 eV in PBEsol and -0.06 eV in RPBE, and the segregation energies count from there. Whether the guest would dissolve or precipitate isn't tested.", "known_errors": "In our tests on 6 cases at interfaces, twice the area moved the lowest segregation energy by 0.04 eV on average (8% of the mean size, and at most 0.11 eV), and the change in the work of separation by 0.07 eV on average (8% of the mean size, and at most 0.18 eV). Harder searches on other potentials found a form over 0.05 eV lower, in the bulk or at the interface, in none of 20 random cases, and on the faces in 4 of 20. None of those tests had a compound wire or SiO2. In MoSi2 and WSi2 a defect's energy can converge slowly with the cell's size. So a weak binding's sign may differ at a lower coverage. ", "lab_check": "Too few measurements could be compared to pass or fail our segregation energies at interfaces. Against the only one, a loosely measured enthalpy at Al's interface with Al₂O₃, r²SCAN bound the guest too weakly, by 57% of the measured size.", "clean_interface": {"method": "r²SCAN", "surface_cells_of_wire_and_partner": [9, 7], "angle_between_their_shortest_lattice_vectors_deg": 19.0, "wire_strain_percent": 0, "partner_principal_strains_percent": [4.4, 4.0], "wire_thickness_A": 11.6, "partner_thickness_A": 11.4, "wire_atoms_in_a_full_layer": 27, "wire_atoms_added_at_the_interface": 6, "wires_outer_layers": [{"atoms": 6, "spacing_from_the_partners_first_layer_A": 0.78}, {"atoms": 27, "spacing_from_the_partners_first_layer_A": 2.94}], "pairs_across_the_interface": {"Mo-O": {"shortest_A": 1.95, "within_2.64_A": {"pairs_per_nm2": 1.3, "mean_A": 2.05}}, "Mo-Si": {"shortest_A": 3.42}, "Si-O": {"shortest_A": 1.62, "within_2.12_A": {"pairs_per_nm2": 7.5, "mean_A": 1.64}}, "Si-Si": {"shortest_A": 2.99}}, "work_of_separation_J_m2": 5.2, "parted_face": "The faces keep the interface's own arrangement or number of atoms, so they aren't both perfect.", "work_of_adhesion_against_a_perfect_face_J_m2": 4.78, "work_of_parting_one_layer_within_the_wire_J_m2": 3.61, "bonds_that_the_partners_bare_face_formed_A": {"O-O": [1.46, 1.46, 1.59, 1.61, 1.62]}, "partner": "Every layer of it has distorted, by 0.37 to 0.95 Å.", "found_by": "learned potentials' searches over translations and the number of the wire's formula units, with the lowest forms relaxed in r²SCAN. The orientation and termination were chosen, and the interface was kept sharp.", "antisites": "The clean interface already has Mo near a site of the crystal's Si (1.1 Å from the plane). Sites here are named by their atoms in the clean cell. So a guest or vacancy in such an atom's place is really on the other sublattice, and its binding includes that antisite's removal, while the other element in its place restores the crystal's order."}, "doubts": ["Some of these results are doubtful; see the notes after them."], "in_the_perfect_crystal": [{"form": "in place of Si", "r²SCAN": {"site_without_the_guest": {"neighbours": "9 Si at a mean 2.88 Å and 5 Mo at a mean 2.60 Å", "Voronoi_volume_A3": 13.4}, "guest_to_neighbours_A": {"Mo": [2.56, 2.67, 2.67, 2.67, 2.67], "Si": [2.65, 2.65, 2.65, 2.65, 2.67, 3.18, 3.18, 3.19, 3.19]}, "guest_Voronoi_volume_A3": 13.9, "largest_move_of_the_host_A": 0.06, "guest_Bader_charge_e": 0.44, "guest_Hirshfeld_moment_muB": 0.85}, "PBEsol": {"guest_Hirshfeld_moment_muB": 0.55}, "RPBE": {"guest_Hirshfeld_moment_muB": 0.68}}], "at_the_interface": [{"form": "in place of Si, 1.7 Å from the plane", "such_places_per_nm2": 0.63, "r²SCAN": {"site_without_the_guest": {"neighbours": "6 Si at a mean 2.79 Å and 4 Mo at a mean 2.62 Å", "Voronoi_volume_A3": 17.2}, "guest_off_that_site_A": 0.39, "guest_to_neighbours_A": {"Si": [2.39, 2.61, 2.63, 2.69, 2.89], "Mo": [2.64, 2.67, 2.69, 2.95]}, "guest_Voronoi_volume_A3": 16.8, "largest_move_of_the_host_A": 0.67, "guest_Bader_charge_e": 0.37, "guest_Hirshfeld_moment_muB": 0.0, "segregation_energy_eV": -3.09}, "PBEsol": {"guest_Hirshfeld_moment_muB": 0.0}, "RPBE": {"guest_Hirshfeld_moment_muB": 0.0}}, {"form": "in place of Si, 1.1 Å from the plane", "such_places_per_nm2": 0.63, "r²SCAN": {"site_without_the_guest": {"neighbours": "4 Si at a mean 2.61 Å, 4 Mo at a mean 2.62 Å and 2 O at a mean 3.66 Å", "Voronoi_volume_A3": 16.7}, "guest_off_that_site_A": 0.63, "guest_to_neighbours_A": {"O": [2.35], "Si": [2.6, 2.66, 2.72, 2.73, 3.06], "Mo": [2.65, 2.65, 2.79, 3.17]}, "guest_Voronoi_volume_A3": 17.0, "largest_move_of_the_host_A": 0.35, "guest_Bader_charge_e": 0.55, "guest_Hirshfeld_moment_muB": 0.07, "segregation_energy_eV": -2.8}}, {"form": "in place of Si, 1.7 Å from the plane", "such_places_per_nm2": 0.63, "r²SCAN": {"site_without_the_guest": {"neighbours": "6 Si at a mean 2.72 Å, 4 Mo at a mean 2.60 Å and 3 O at a mean 3.55 Å", "Voronoi_volume_A3": 15.9}, "guest_to_neighbours_A": {"Si": [2.35, 2.61, 2.61, 2.63, 2.76], "Mo": [2.59, 2.61, 2.71, 2.81]}, "guest_Voronoi_volume_A3": 15.1, "largest_move_of_the_host_A": 0.77, "guest_Bader_charge_e": 0.31, "guest_Hirshfeld_moment_muB": 0.02, "segregation_energy_eV": -2.75}}, {"form": "in place of Si, 1.1 Å from the plane", "such_places_per_nm2": 0.63, "r²SCAN": {"site_without_the_guest": {"neighbours": "4 Si at a mean 2.61 Å, 4 Mo at a mean 2.62 Å and 2 O at a mean 3.58 Å", "Voronoi_volume_A3": 16.4}, "guest_off_that_site_A": 0.65, "guest_to_neighbours_A": {"O": [2.26], "Mo": [2.56, 2.74, 2.77, 3.18], "Si": [2.7, 2.7, 2.71, 2.79, 3.09]}, "guest_Voronoi_volume_A3": 16.4, "largest_move_of_the_host_A": 0.46, "guest_Bader_charge_e": 0.62, "guest_Hirshfeld_moment_muB": 0.74, "segregation_energy_eV": -2.63}}, {"form": "in place of Si, 1.7 Å from the plane", "such_places_per_nm2": 0.63, "r²SCAN": {"site_without_the_guest": {"neighbours": "5 Si at a mean 2.71 Å, 4 Mo at a mean 2.63 Å and 2 O at a mean 3.64 Å", "Voronoi_volume_A3": 16.7}, "guest_off_that_site_A": 0.57, "guest_to_neighbours_A": {"O": [2.34], "Si": [2.53, 2.57, 2.63, 2.74, 3.04], "Mo": [2.64, 2.71, 2.79, 3.11]}, "guest_Voronoi_volume_A3": 16.5, "largest_move_of_the_host_A": 0.5, "guest_Bader_charge_e": 0.51, "guest_Hirshfeld_moment_muB": 0.0, "segregation_energy_eV": -2.54}}, {"form": "in place of Si, 1.8 Å from the plane", "such_places_per_nm2": 0.63, "r²SCAN": {"site_without_the_guest": {"neighbours": "5 Si at a mean 2.63 Å, 4 Mo at a mean 2.60 Å and 1 O at a mean 2.88 Å", "Voronoi_volume_A3": 14.4}, "guest_off_that_site_A": 0.52, "guest_to_neighbours_A": {"O": [2.23], "Si": [2.55, 2.61, 2.67, 2.69, 2.93], "Mo": [2.6, 2.64, 2.72, 2.99]}, "guest_Voronoi_volume_A3": 14.8, "largest_move_of_the_host_A": 0.24, "guest_Bader_charge_e": 0.54, "guest_Hirshfeld_moment_muB": 0.2, "segregation_energy_eV": -2.5}}, {"form": "in place of Si, 1.0 Å from the plane (the roomiest site)", "such_places_per_nm2": 0.63, "r²SCAN": {"site_without_the_guest": {"neighbours": "5 Mo at a mean 2.63 Å, 5 Si at a mean 2.87 Å and 2 O at a mean 3.62 Å", "Voronoi_volume_A3": 18.1}, "guest_off_that_site_A": 0.75, "guest_to_neighbours_A": {"O": [2.36], "Mo": [2.49, 2.61, 2.68, 2.92], "Si": [2.69, 2.76, 3.26]}, "guest_Voronoi_volume_A3": 19.2, "largest_move_of_the_host_A": 0.43, "guest_Bader_charge_e": 0.44, "guest_Hirshfeld_moment_muB": 0.03, "segregation_energy_eV": -1.88}}, {"form": "in place of Si, on the plane (the tightest site)", "such_places_per_nm2": 0.63, "r²SCAN": {"site_without_the_guest": {"neighbours": "2 O at a mean 1.63 Å", "Voronoi_volume_A3": 14.1}, "guest_off_that_site_A": 0.84, "guest_to_neighbours_A": {"O": [1.91, 1.91], "Si": [2.32, 2.76], "Mo": [2.45]}, "guest_Voronoi_volume_A3": 15.3, "largest_move_of_the_host_A": 0.51, "guest_Bader_charge_e": 1.07, "guest_Hirshfeld_moment_muB": 0.0, "segregation_energy_eV": -1.55}}], "lowest_form": {"segregation_energy_eV": {"r²SCAN": -3.09, "PBEsol": -3.04, "RPBE": -2.92}, "agreement": "The methods agree on the sign. In r²SCAN, PBEsol and RPBE the interface binds the guest. They span 0.17 eV, or 6% of the largest."}, "cohesion": {"method": "The cell is parted between its two materials by 13 Å of vacuum, with a dipole correction, and relaxed. The change in the work of separation is the guest's energy on the faces less that in its lowest form at the interface (Rice and Wang's measure), so a positive one strengthens it and a negative one embrittles it. This is ideal brittle parting, with no plasticity, and it matters only as far as the guest gathers there. r²SCAN relaxed 4 of the potential's forms on the faces. The two materials stay joined at the cell's second interface.", "lab_check": "This sort missed its lab check, of the sign of a guest's effect on adhesion. With the guest in the lowest form that counted on either face, r²SCAN (in some cases r²SCAN+rVV10) had the right sign in 12 of 13 cases where it lowers a measured adhesion, and in 6 of 11 where it raises one (3 of 11 before we found values on oxides' faces unsound, and stopped counting them). With the guest kept on the wire's face those were 9 of 13 and 9 of 11. Most of the measurements are loose, and a bare face can be far more reactive than a real one.", "doubts": ["The bare oxygen-rich face is far more reactive than a real one, and the lowest way of pairing its oxygens wasn't searched for.", "Some of these results are doubtful; see the notes after them."], "with_the_guest_on_the_face_of_the_wire": {"form": "in place of Si, 1.4 Å beneath the outermost plane of the face of MoSi2, though open to the vacuum", "r²SCAN": {"site_without_the_guest": {"neighbours": "4 Si at a mean 2.49 Å and 4 Mo at a mean 2.60 Å", "Voronoi_volume_A3": 14.7}, "guest_off_that_site_A": 0.76, "guest_to_neighbours_A": {"Si": [2.47, 2.61, 2.61, 2.69, 2.7], "Mo": [2.71, 2.73, 2.75, 3.3]}, "largest_move_of_the_host_A": 1.49, "guest_Bader_charge_e": 0.42, "guest_Hirshfeld_moment_muB": 0.02, "change_in_work_function_eV": -0.05, "segregation_energy_eV": -3.15}, "PBEsol": {"guest_Hirshfeld_moment_muB": 0.0}, "RPBE": {"guest_Hirshfeld_moment_muB": 0.0}, "change_in_work_of_separation_eV_per_guest": {"r²SCAN": -0.06, "PBEsol": -0.12, "RPBE": -0.09}, "at_this_coverage": {"r²SCAN": {"J_m2": -0.01, "percent_of_the_clean_work": -0.1}}, "agreement": "The methods agree on the sign. In r²SCAN, PBEsol and RPBE it lowers the work of this parting, which may not be the easiest. They span 0.06 eV, or 50% of the largest."}, "with_the_guest_on_the_face_of_the_other_material": "No value is given. That parting may be the easier one.", "notes_on_the_results": {"doubts": ["In r²SCAN, PBEsol and RPBE, on the faces, the cell without the guest is magnetic, and the guest can change its moments.", "The clean MoSi2 parts more easily within itself, so this isn't where the joint would break, and its own atoms may also gain by staying on the other face.", "So its faces are metastable, and the value of a guest that disturbs them is unsure by up to about 1.0 eV."]}}, "structure": {"about": "The lowest form at the interface, relaxed in r²SCAN, in Å, from the guest outwards. The interface is normal to z.", "cell": [[13.552, 0.0, 0.0], [6.744, 11.755, 0.0], [-0.349, -0.021, 22.942]], "atoms": "Mo 0.00 0.00 0.00; Si -0.66 -1.29 1.90; Si -2.24 -1.27 -0.46; Si 0.03 2.60 -0.37; Mo -2.21 1.34 -0.52; Mo 0.02 -2.63 -0.50; Mo 2.31 1.34 -0.30; Si 2.36 -1.24 -0.36; Si 1.15 0.68 -2.57; Mo -1.10 -0.62 -2.66; O 2.52 1.30 1.84; Si 1.17 -1.89 -2.66; Si -1.10 1.98 -2.64; O -2.15 -1.31 2.61; O 0.28 -2.16 2.93; O 0.66 1.09 3.88; Si 1.83 1.98 3.12; Si -1.10 -3.25 -2.65; Si -3.36 0.70 -2.68; Mo 3.42 -0.61 -2.66; Mo 1.16 3.29 -2.65; O 1.10 3.39 2.68; Si 2.30 -3.82 -0.48; Si -4.46 -0.04 -0.49; Si -2.27 -3.88 -0.38; Si -3.08 -0.18 3.31; Si -2.27 3.94 -0.41; Si 2.29 3.95 -0.44; O -2.04 0.84 4.04; Si 0.07 4.30 1.81; Mo 4.62 -0.03 0.62; Si 3.40 1.96 -2.59; O -4.08 0.62 2.29; Si -3.36 -1.93 -2.70; Si 0.03 0.04 -4.89; Si -0.64 1.01 4.86; Si 0.89 -3.48 3.61; Mo 0.06 -5.11 0.19; Si -4.39 2.71 -0.35; Mo 0.04 5.20 -0.44; O -1.31 4.28 2.71; Mo 4.56 -2.54 -0.49; Mo -4.55 -2.59 -0.47; Si 4.65 2.59 -0.35; O 1.27 -4.61 2.45; Mo 1.15 -4.56 -2.62; Si 3.44 -3.22 -2.65; Si -1.11 4.59 -2.65; Mo -3.39 3.31 -2.67; Mo 0.03 -2.58 -4.89; Mo -2.24 1.34 -4.91; Si -2.22 -1.27 -4.94; Si 2.31 -1.26 -4.92; Mo 2.29 1.34 -4.92; Si 0.04 2.65 -4.94; O 5.05 -0.55 2.44; O 2.99 2.34 4.21; O 2.20 -3.07 4.44; Si -5.45 1.38 1.78; O -0.52 -0.25 5.90; O -4.07 -0.99 4.30; O -0.25 -4.19 4.51; O -0.78 2.40 5.68; Mo -3.36 -4.54 -2.66; Si 5.65 0.68 -2.59; Mo -5.63 -0.61 -2.67; Si -5.29 -2.92 1.78; Si 3.41 4.60 -2.68; Si 2.47 -5.57 1.78; Si -1.06 -5.83 -2.63; Si 5.65 -1.92 -2.65; Si -2.22 -3.89 -4.90; Si 2.28 -3.89 -4.92; Si 4.53 0.04 -4.91; Si -4.51 0.03 -4.94; Si -2.26 3.94 -4.93; Si 2.26 3.93 -4.95; O -4.66 -4.10 2.69; Si -2.08 5.37 3.63; O -2.95 -4.05 4.61; O 4.79 -2.46 4.24; Si -4.43 -5.21 -0.39; Si 3.54 -2.63 5.25; Si -6.79 -1.26 -0.46; O 3.29 -1.24 6.04; Si -1.57 -4.09 5.45; Si -5.62 -3.24 -2.64; O -1.51 -2.71 6.28; Mo 4.60 5.28 -0.44; Mo 6.89 1.31 -0.34; Mo 5.66 3.28 -2.64; Mo -4.50 -2.56 -4.92; Si 0.05 -5.18 -4.93; Mo 4.55 -2.58 -4.89; Si -4.51 2.65 -4.91; Mo 0.01 5.25 -4.90; Si -0.94 -1.38 6.99; Si 4.20 2.53 5.25; Si 4.53 2.65 -4.91; O -3.05 4.59 4.66; Mo -1.12 -0.62 -7.12; Si 3.44 -5.84 -2.64; Si 4.87 5.10 1.90; Si 1.16 0.69 -7.22; Si -3.87 -5.03 3.72; O 3.85 5.63 3.04; Si 1.12 -1.96 -7.12; Si -5.33 -0.72 5.28; Si -1.11 1.97 -7.20; O -6.65 -2.50 2.58; Si -0.23 3.40 6.82; O 4.30 1.23 6.22; O 5.66 2.64 4.56; O -5.16 0.76 5.88; Si -6.79 -3.94 -0.41; O 0.17 4.84 6.24; Si 6.83 3.97 -0.44; Mo 3.42 -0.64 -7.14; Si -3.36 0.71 -7.17; Si 3.75 -0.05 7.04; O 1.11 2.73 7.43; Si -1.09 -3.25 -7.23; Mo 1.14 3.31 -7.19; O 0.40 -1.82 7.80; O 6.10 4.44 2.73; O -6.74 -0.76 4.48; Si -3.38 -1.95 -7.19; O 3.95 3.91 6.07; Si 3.39 1.99 -7.27; O -2.13 -0.84 7.95; O 2.47 0.47 7.89; O -4.17 3.16 6.45; O 3.85 -3.82 6.32; Si -6.74 -1.25 -4.92; Si -4.47 -5.19 -4.93; Mo 4.53 5.25 -4.91; O -1.61 -5.42 6.35; Mo 6.79 1.33 -4.94; Si 6.82 3.43 3.77; O -5.26 -1.84 6.44; Mo 1.17 -4.54 -7.12; Si -5.60 -5.86 -2.65; Mo -3.38 3.32 -7.12; Si -7.69 -1.55 3.42; Si -1.10 4.60 -7.15; Si 7.93 1.98 -2.62; Si 3.39 -3.23 -7.24; O 7.77 2.36 3.03; Si -4.86 1.83 7.04; O -1.41 3.68 7.89; Si 1.84 1.82 8.53; O -4.99 -5.86 4.52; O -3.83 1.21 8.10; Mo -3.37 -4.52 -7.11; Si 5.64 0.79 -7.20; Mo -5.61 -0.63 -7.25; Si -6.73 -3.90 -4.90; Si 3.41 4.62 -7.19; Si 6.77 3.95 -4.94; Si 5.66 -2.04 -7.06; Si 3.09 -4.85 7.32; O 2.00 -3.99 8.17; Si -1.10 -5.81 -7.21; Si 1.07 -2.84 8.85; O 4.93 -0.62 8.00; Si -2.98 0.13 8.94; Mo -7.86 -4.56 -2.67; Si 2.13 -1.25 -9.21; Si 7.91 4.61 -2.67; Si -2.21 -1.23 -9.29; Mo -2.25 1.33 -9.31; Si -0.02 -0.03 -9.69; Mo -0.01 -2.59 -9.36; Si -5.60 -3.23 -7.24; Mo 5.66 3.33 -7.17; O -6.25 -4.27 6.13; Mo 2.25 1.34 -9.39; Si -5.76 -3.18 7.20; O 0.72 1.44 9.63; Si 4.49 5.04 7.08; Si 3.38 -5.85 -7.11; Si -0.04 2.55 -9.64; O 3.06 2.69 9.17; Si -6.38 -5.64 5.31; O -4.56 -3.77 8.11; O -1.90 0.90 9.85; O 7.80 4.33 4.69; O 3.22 5.53 7.97; O 2.05 -1.98 9.83; Si -2.22 3.87 -9.28; O -0.13 -3.52 9.68; Si -8.93 -5.15 -0.37; Si -1.96 4.80 8.92; O -7.68 -5.50 4.34; Si -4.48 0.20 -9.46; Mo 9.04 5.32 -0.44; Si -2.24 -3.79 -9.66; Si 2.27 3.97 -9.61; O -4.05 -0.68 9.85; Si -0.51 1.19 10.63; O 5.72 4.44 7.94; Si 2.19 -3.84 -9.79; Mo 4.52 -2.68 -9.41; Mo -0.05 5.29 -9.39; O 7.25 2.24 7.65; Mo -4.47 -2.63 -9.49; Si -5.64 -5.86 -7.20; Si 7.90 2.02 -7.23; Si 6.14 -0.89 -9.02; Si -3.91 -5.00 8.96; O -2.54 -4.55 9.67; O -3.09 4.09 9.82; O -7.05 -2.80 8.08; Si 4.52 2.81 -9.76; O -0.66 5.23 9.80; O 4.63 -2.54 9.80; Si -4.45 2.70 -9.88; Si 0.05 -5.29 -9.85; Si 4.22 2.41 10.27; O 0.26 -0.03 -11.37; Si 6.64 3.34 8.66; Si 4.34 0.42 -10.56; Si -4.38 -5.13 -9.27; Si -1.27 -4.20 10.59; Si 3.34 -2.33 10.73; Si -8.99 -5.19 -4.91; O 5.71 2.54 9.68; Mo -7.86 -4.54 -7.12; Mo 9.04 5.26 -4.88; O -9.82 -5.40 2.79; O 4.03 0.89 10.78; O -0.43 2.47 -11.32; Si 9.17 4.47 5.56; Mo 4.49 5.33 -9.32; Mo 6.74 1.41 -9.43; Si 7.94 4.63 -7.21; O -1.45 -3.17 -11.17; O 4.16 -1.24 -11.06; O -6.74 -0.94 9.86; Si -7.83 -1.69 8.94; O 1.30 4.55 -11.05; Si -5.37 -0.98 10.75; Si -4.55 4.06 10.51; O -5.24 0.16 -11.00; O 3.32 -3.55 -11.21; Si 6.80 3.96 -9.35; Si 0.46 5.71 10.84; Si -6.81 -3.87 -9.67; O -5.01 -5.48 10.05; O 9.01 5.81 6.45; O -4.72 2.68 11.37; O -4.81 -2.36 -11.42; O -0.65 -5.45 11.41; O 4.42 3.42 -11.40; O 7.87 4.11 9.35; O -9.35 -5.64 8.20; Si -9.03 -5.19 -9.17; O -6.72 -4.98 -11.09; Mo 9.10 5.31 -9.45; O 9.20 5.33 -11.45"}, "notes_on_the_results": {"doubts": ["The clean interface is only metastable. ", "In r²SCAN, at the interface, the cell without the guest is magnetic, which may be an artefact."]}, "run_times": ["relaxations with the learned potential PET-MAD, which propose the guest's sites, 3 runs (81 to 260 atoms): 51 to 2,308 s each on 16 vCPUs (AMD EPYC).", "r²SCAN relaxation, 4 runs (81 atoms): 50 to 493 s each on 8 vCPUs (AMD EPYC, Intel Xeon).", "r²SCAN single point, with a search for lower electronic states, in the DFT code, 3 runs (81 atoms): 231 to 606 s each on 8 vCPUs (AMD EPYC).", "r²SCAN single point, with a search for lower electronic states, in the DFT code (81 atoms): 199 s on 16 vCPUs (AMD EPYC).", "PBEsol stresses of the perfect crystal, for its lattice, in the DFT code (3 atoms): 20 s on 16 vCPUs (AMD EPYC).", "PBEsol single point, with a search for lower electronic states, in the DFT code (81 atoms): 175 s on 16 vCPUs (Intel Xeon).", "PBEsol single point, with a search for lower electronic states, in the DFT code, 3 runs (81 atoms): 78 to 133 s each on 8 vCPUs (AMD EPYC).", "RPBE stresses of the perfect crystal, for its lattice, in the DFT code (3 atoms): 19 s on 16 vCPUs (AMD EPYC).", "RPBE single point, with a search for lower electronic states, in the DFT code (81 atoms): 79 s on 16 vCPUs (AMD EPYC).", "RPBE single point, with a search for lower electronic states, in the DFT code, 3 runs (81 atoms): 99 to 173 s each on 8 vCPUs (AMD EPYC).", "r²SCAN relaxation, 15 runs (260 atoms): 220 to 1,407 s each on 16 vCPUs (AMD EPYC, Intel Xeon).", "r²SCAN single point, with a search for lower electronic states, in the DFT code, 8 runs (260 atoms): 57 to 384 s each on one H200.", "r²SCAN single point, with a search for lower electronic states, in the DFT code, in which at least one calculation stopped for want of memory: 692 s on 32 vCPUs (Intel Xeon).", "r²SCAN single point, with a search for lower electronic states, in the DFT code, 5 runs (81 to 432 atoms): 16 to 102 s each on one H100.", "r²SCAN single point, with a search for lower electronic states, in the DFT code, 4 runs (260 atoms): 1,095 to 4,634 s each on 32 vCPUs (AMD EPYC, Intel Xeon).", "r²SCAN relaxation, 2 runs (260 to 432 atoms): 32 to 38 s each on one H100.", "PBEsol single point, with a search for lower electronic states, in the DFT code, 6 runs (260 atoms): 39 to 136 s each on one H200.", "RPBE single point, with a search for lower electronic states, in the DFT code, 6 runs (260 atoms): 38 to 161 s each on one H200.", "r²SCAN relaxation, 8 runs (260 atoms): 43 to 65 s each on one H200.", "rev-vdW-DF2 stresses of the perfect crystal, for its lattice, in the DFT code (3 atoms): 36 s on 16 vCPUs (Intel Xeon).", "rev-vdW-DF2 single point, with a search for lower electronic states, in the DFT code, 2 runs (81 atoms): 112 to 136 s each on 8 vCPUs (AMD EPYC).", "PBEsol single point, with a search for lower electronic states, in the DFT code, 2 runs (432 atoms): 35 s each on one H100.", "RPBE single point, with a search for lower electronic states, in the DFT code, 2 runs (432 atoms): 29 to 32 s each on one H100.", "rev-vdW-DF2 single point, with a search for lower electronic states, in the DFT code, 2 runs (432 atoms): 34 to 38 s each on one H100."]}